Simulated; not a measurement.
{"formula": "Ba4Mo3O10", "space_group": "C2/m", "property": "vacancy", "of": {"defect": "Ba vacancy", "charge": 0}, "method": {"name": "r²SCAN+U (U = 2.7 eV on Mo) supercell, relaxed in a fixed cell", "program": "dft", "known_error": ""}, "notes": ["An element's sites are numbered in the order in which the structure lists them.", "The remaining notes are on the crystal's structure and ground state.", "The crystal's structure is within 0.1 Å of space group Immm.", "r²SCAN+U can choose the wrong magnetic order, or give one to a crystal that really has none.", "With a U, an order of the d orbitals can distort a crystal far more than it really does."], "caution": "The crystal's structure or ground state is in some doubt; see the notes after the results.", "values": {"formation_energy_with_its_atom_put_in_its_element_eV": null, "element_as": null, "change_of_net_moment_muB": null}, "structure": {"cell": {"a": 5.727, "b": 29.901, "c": 4.004, "beta": 133.89}, "sites": [["Ba", "4g", 0, 0.2967, 0], ["Ba", "4g", 0, 0.431, 0], ["Mo", "2a", 0, 0, 0], ["Mo", "4g", 0, 0.1384, 0], ["O", "2c", 0, 0, 0.5], ["O", "2d", 0, 0.5, 0.5], ["O", "4g", 0, 0.0669, 0], ["O", "4g", 0, 0.2073, 0], ["O", "4h", 0, 0.1373, 0.5], ["O", "4h", 0, 0.3623, 0.5]], "relaxed_in": "r²SCAN+U (U = 2.7 eV on Mo)", "starting_structure": "a calculated one from the Alexandria database"}, "ground_state": {"method": "r²SCAN+U", "program": "dft", "energy_above_hull_meV_per_atom": 23, "magnetic_order": "antiferromagnetic"}, "notes_on_the_results": {"notes": ["Its energy isn't settled. The crystal itself has a lower form, into which the defect lets it relax. With the atom put back, the supercell of 102 atoms relaxes to 10 meV per atom under the crystal, or 1.02 eV in all. There O has moved furthest, by 0.11 Å, and to within 0.1 Å the space group is P1. In a metal, so small a gain may come from the sampling of k-points. It changes the moments of atoms over 5.0 Å away by up to 0.3 μB, so the supercell has left the crystal's magnetic state. In a supercell of 102 atoms that repeats every 9.2 Å, the calculation gave 4.72 eV for the vacancy on Ba1, against bcc Ba (space group Im-3m). The vacancy is set against the supercell relaxed without it, which lies 1.02 eV under the undistorted crystal. The cell's net moment changed by 2.00 μB. A lone vacancy's energy in this crystal may be very different, so nothing here counts as a value. A learned potential (PET-OMat) gave DFT its first guess.", "The remaining notes are on the crystal's structure and ground state.", "The crystal's relaxation began in space group I4/mmm with 17 atoms in the primitive cell, and didn't keep that symmetry.", "Another structure of this formula, one from Alexandria in space group Cmmm, lies 11 meV per atom below the crystal.", "The crystal comes out as a metal with its U, which suits insulators: a U favours moments, and an order of charges or orbitals that would open a gap can be missed."]}, "run_times": {"this_property": ["The learned potential PET-OMat, relaxations of a supercell with a vacancy (101 atoms, 2 defect positions): 64 s on 16 vCPUs (Intel Xeon).", "r²SCAN+U relaxation in a fixed cell, 3 runs (12 k-points, spin-polarised): from 24 min (102 atoms, 33 steps) to 38 min (101 atoms, 13 steps) on 16 vCPUs, summing to 87 min.", "r²SCAN+U single point, 4 runs (spin-polarised): from 67 s (34 atoms, 36 k-points) to 11 min (34 atoms, 336 k-points) on 16 vCPUs, summing to 26 min.", "r²SCAN+U single point, 2 runs (112 k-points, spin-polarised): 29 min (101 atoms) and 52 min (102 atoms) on 32 vCPUs (Intel Xeon).", "Together these used 74 vCPU-hours.", "Its runs, timed or not, include those on the perfect crystal, but not any shared ones behind its element's energy."]}}